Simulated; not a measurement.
{"formula": "Ti3Ir2In3", "space_group": "P-62m", "property": "orbital make-up of the electronic states", "method": {"name": "r²SCAN, with Löwdin's projections of the states", "program": "our DFT code", "known_error": "In our tests on 61 crystals, our DFT code and VASP agreed within 0.05 eV on a centre and 1 point on a share nine times in ten, but another choice of orbitals often changes a share by 10 to 60% of itself, and typically moves a centre by 0.1 eV, or by 0.3 for an early metal's d and 0.7 for a metal's p."}, "notes": ["Our DFT code projects the states on free atoms' orbitals, made orthogonal by Löwdin's method, and our own script averages over energy, so counts and shares are approximate.", "A shell's centre is the mean energy of the middle 80% of its filled states, over all its element's atoms, and its marks are the means around their 10% and 90% points. Its count includes its share of the bonds, so a formally empty shell has one too.", "Energies are from the Fermi level, and states are counted down to −12 eV, or −17 for Ti 3d, In 5s and In 5p. A shell may have gaps between its marks, so its centre is a mean and needn't be a level. Weight in a distant band can pull a mark far out, and the centre too.", "Densities of states are of both spins, and are converged to about 5%, except beside narrow peaks and in dips. Those at the Fermi level are averaged over about 0.1 eV, so beside a steep edge they take in its tail.", "The rest of the states lies in shells that aren't named, such as most elements' outer s, or in no orbital, as between the atoms. Most metals' empty p shells aren't projected on, so their neighbours' counts and shares take in part of that weight.", "These states are calculated without spin–orbit coupling, which would split In 5p and Ir 5d."], "values": {"filled_shells": {"Ti 3d": {"electrons_per_atom": 2.8, "centre_eV": -2.35, "lower_mark_eV": -5.0, "upper_mark_eV": -0.5}, "Ir 5d": {"electrons_per_atom": 8.0, "centre_eV": -3.48, "lower_mark_eV": -4.9, "upper_mark_eV": -2.0}, "In 5s": {"electrons_per_atom": 1.1, "centre_eV": -6.45, "lower_mark_eV": -9.3, "upper_mark_eV": -2.3}, "In 5p": {"electrons_per_atom": 2.4, "centre_eV": -3.53, "lower_mark_eV": -7.5, "upper_mark_eV": -0.8}}, "states_at_the_fermi_level_per_eV_per_atom": 0.28, "mean_states_per_eV_per_atom_in_ranges_from_the_fermi_level": {"−1.5 to 0 eV": 0.53, "−0.3 to 0 eV": 0.24, "0 to 0.3 eV": 0.48, "0 to 1.5 eV": 1.12}, "shares_at_the_fermi_level_percent": {"Ti 3d": 68, "In 5p": 16, "Ir 5d": 10, "In 5s": 2, "the rest": 4}, "states_at_the_fermi_level_per_eV_per_atom_of_its_element": {"Ti 3d": 0.51, "Ir 5d": 0.11, "In 5s": 0.014, "In 5p": 0.12}}, "structure": {"cell": {"a": 7.338, "c": 3.03}, "sites": [["Ti", "3f", 0.4189, 0, 0], ["Ir", "2d", "1/3", "2/3", 0.5], ["In", "3g", 0.7649, 0, 0.5]], "relaxed_in": "r²SCAN", "starting_structure": "a calculated one, made by putting other elements into a structure from the Materials Project or the Crystallography Open Database and relaxing it with the learned potential PET-OMat"}, "ground_state": {"method": "r²SCAN", "program": "our DFT code", "energy_above_hull_meV_per_atom": 0, "magnetic_order": "none"}, "notes_on_the_results": {"notes": ["Within 1.5 eV of the Fermi level the density of states, per eV and atom and averaged over about 0.1 eV, is highest (1.94) at +1.45 eV. Within 1.5 eV of the Fermi level it is lowest (0.22) at −0.10 eV."]}, "run_times": {"this_property": ["Our DFT code, r²SCAN single point with density of states (8 atoms, 432 k-points, 2,662-point k-mesh for the density of states): 73 s on 4 vCPUs (AMD EPYC)."]}}